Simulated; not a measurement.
{"formula": "NbB", "space_group": "Pnma", "property": "optical response and colour of a metal", "method": {"name": "r²SCAN", "program": "dft", "known_error": "In our tests on 21 metals, its reflectance near 633 nm missed the measured one by 4 percentage points in the median, but by 19 to 28 in copper, TiN and AuAl₂, and in an earlier test by 38 in VN."}, "notes": ["The spectrum is that of independent particles, without local fields or spin–orbit coupling. The free electrons' damping isn't calculated, but taken as 0.1 eV. The transitions between bands are smeared by 0.1 eV, and their lifetimes, which would smooth peaks and dips, are left out.", "A reflectance is a flat surface's at normal incidence, and the colour is that of its mirror reflection in daylight. They and ε are means over polarisations. The film is free-standing and has that mean ε, and the sunlight is AM1.5G. The sphere is far smaller than the wavelength, and a value for a range is a mean over photon energy.", "The lowest plasmon is taken as the first energy at which ε₁ rises through zero with an ε₂ under 2, or under 5 if that zero is sharp. The strongest peak of energy loss can lie far higher. Over 8 eV ε₁ often grazes zero, so the plasmon can be many eV wide, and another zero could have counted. Its energy hasn't been tested against measurement."], "values": {"unscreened_plasma_energy_of_free_electrons_eV": 4.19, "least_unscreened_plasma_energy_over_polarisations_eV": 3.77, "polarisation_of_plasmon_and_onset": "along c", "lowest_plasmon_eV": 22.93, "interband_onset_eV": null, "reflectance_percent": {"450 nm": 47, "550 nm": 51, "633 nm": 55, "650 nm": 55}, "permittivity_at_633_nm": {"ε1": 2.7, "ε2": 24}, "interband_ε2": {"0.5 eV": 48, "0.75 eV": 40, "1 eV": 36, "1.25 eV": 28, "1.5 eV": 26, "2 eV": 23, "3 eV": 16, "5 eV": 13}, "colour_CIELAB": {"L*": 77, "a*": 2, "b*": 4, "C*": 4}, "sunlight_absorbed_by_an_opaque_piece_percent": 44, "daylight_through_a_10_nm_film_percent": 22, "width_of_hyperbolic_range_eV": 0.0, "absorption_of_a_small_sphere_in_water_um2_per_um3": {"400 to 700 nm": 12, "700 to 1350 nm": 4.7}, "mean_interband_ε2_from_800_to_2500_nm": 35}, "structure": {"cell": {"a": 6.145, "b": 3.175, "c": 4.69}, "sites": [["Nb", "4c", 0.1747, 0.25, 0.1234], ["B", "4c", 0.0317, 0.25, 0.6004]], "relaxed_in": "r²SCAN", "starting_structure": "a calculated one from the Alexandria database"}, "ground_state": {"method": "r²SCAN", "program": "dft", "energy_above_hull_meV_per_atom": 5, "magnetic_order": "none"}, "notes_on_the_results": {"notes": ["The free electrons' plasma energy is 4.19 eV (4.1 along a, 3.8 along b and 4.6 along c). The plasmon is given for light polarised along c, where the crystal conducts best. That polarisation's ε₁ first rises through zero at 1.03 eV, but with an ε₂ of 35 that is too damped to count as a plasmon. The lowest zero that is sharp, or has little loss, is the plasmon at 22.93 eV.", "For light polarised along c, the ε₂ of the transitions between bands is already over 1 at 0.3 eV, the lowest energy that is looked at, so no onset is given. A clear window, in which it stays under 1 just above the plasmon, is looked for only where the plasmon lies under 5 eV.", "The absorption of a small sphere of it in water has no strong, clear peak between 0.5 and 5 eV, but rises to 37 μm² per μm³ by 5 eV. The sphere's plasmon needs ε₁ near −3.5 and a small ε₂.", "From 5.22 eV to 6.07 eV, ε₁ is negative for one polarisation and positive for another, and that is the widest of several such stretches. But to count as hyperbolic it has to be larger in size than ε₂ in both, and no such range is 0.05 eV wide. Within that stretch it comes nearest at 5.88 eV, where ε is −0.89 + 11i along a, 0.94 + 12i along b and −2.0 + 11i along c.", "The remaining notes are on the crystal's structure and ground state.", "The crystal lies 5 meV per atom above another structure of this formula, a measured one (COD 1511254) in space group Cmcm."]}, "run_times": {"this_property": ["r²SCAN single point with independent-particle optics (8 atoms, 660 k-points, 51 empty bands): 15 min on 4 vCPUs (AMD EPYC)."]}}